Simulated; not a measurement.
{"formula": "LaVOSe2", "space_group": "C2/m", "property": "a calculation that gave no result", "of": {"calculation": "a slab", "settings": {"faces": 3, "most_electrons": 2100, "hybrid_electrons": 1200, "states": true, "thickness": 12, "hybrid": false}, "face": "(2 0 -1)"}, "method": {"name": "a slab, for the crystal as relaxed in r²SCAN", "program": "dft"}, "notes": ["The remaining notes are on the crystal's structure and ground state.", "One compound that might be among its lowest competing phases, La₁₃V₇O₁₅Se₁₆ (space group Cmc2_1, with 102 atoms in its primitive cell), went uncalculated, so the energy above the hull may be too low.", "r²SCAN can give a metal moments that are too large, or that the real one lacks, and can choose the wrong order."], "caution": "The crystal's structure or ground state is in some doubt; see the notes after the results.", "structure": {"cell": {"a": 11.755, "b": 3.887, "c": 8.492, "beta": 90.08}, "sites": [["La", "4i", 0.2306, 0, 0.6967], ["V", "2a", 0, 0, 0], ["V", "2d", 0, 0.5, 0.5], ["O", "4i", 0.3367, 0, 0.4429], ["Se", "4i", 0.0451, 0, 0.3007], ["Se", "4i", 0.3596, 0, 0.0358]], "relaxed_in": "r²SCAN", "starting_structure": "a measured one from the Crystallography Open Database"}, "ground_state": {"method": "r²SCAN", "program": "dft", "energy_above_hull_meV_per_atom": 4, "magnetic_order": "antiferromagnetic", "kind_of_order_is_decided_in_this_method": false}, "notes_on_the_results": {"notes": ["The slab of (2 0 -1) gave no values. A run needed more time or memory than it was given.", "The remaining notes are on the crystal's structure and ground state.", "The magnetic order is undecided, since the lowest states are too close to rank with confidence.", "The ground state's bands, in r²SCAN, touch or overlap only slightly, and that functional can close a real gap."]}, "run_times": {"this_calculation": ["The learned potential PET-OMat, first guess at the structure, which DFT may not use (20 atoms): 8 s on 4 vCPUs (Intel Xeon).", "The learned potential PET-OMat, screening and relaxations of candidate slabs, 5 runs: from 49 s (at most 96 atoms, 1 face) to 4.5 min (at most 96 atoms, 14 faces) on 16 vCPUs, summing to 8.7 min.", "r²SCAN relaxation in a fixed cell, 3 runs (spin-polarised, cell with vacuum): from 2.2 min (20 atoms, 50 k-points, 6 steps) to 7.8 min (40 atoms, 25 k-points, 10 steps) on 16 vCPUs (AMD EPYC), summing to 17 min.", "r²SCAN single point, 6 runs (spin-polarised): from 75 s (20 atoms, 560 k-points) to 5.9 min (40 atoms, 49 k-points, cell with vacuum) on 16 vCPUs (AMD EPYC), summing to 19 min.", "r²SCAN single point with band energies (40 atoms, 49 k-points, bands at 16 k-points, spin-polarised, cell with vacuum): 8.8 min on 16 vCPUs (AMD EPYC).", "r²SCAN relaxation in a fixed cell, with its SCF unconverged, 2 runs (60 atoms, 20 k-points, spin-polarised, cell with vacuum): 67 min to 2.7 h each on 16 vCPUs (AMD EPYC).", "r²SCAN relaxation in a fixed cell, out of memory (60 atoms, 20 k-points, spin-polarised, cell with vacuum): 6 s on 32 vCPUs (AMD EPYC).", "Together these used 75 vCPU-hours."]}}